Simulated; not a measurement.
{"formula": "AuSbAs2", "space_group": "R3m", "property": "relaxed structure and formation energy", "method": {"name": "r²SCAN", "program": "dft", "known_error": "On compounds other than oxides and halides in our tests, it missed measured formation enthalpies by 0.06 eV per atom and volumes by 1.6% on average. Its competing phases and elements may have used any of our builds. Put on one zero, their energies agreed within 0.13 meV per atom in nine of ten, but about one magnetic run in fifty ended in another state."}, "notes": ["A learned potential took the relaxation's first steps, and DFT finished it. No distortion of lower symmetry was looked for, except any that an order of spins or orbitals brings, so the crystal may be unstable against one.", "The values with spin–orbit coupling rest on a further run, with no atom moved. All the others leave it out.", "The hull is built from a list of measured and predicted phases of these elements, in the same method. Most of those were relaxed by a learned potential and then loosely by DFT, which in a few left the potential's cell as it was.", "In our tests the cohesive energies of 22 transition metals missed by 0.4 eV per atom on average, and a compound carries its elements' errors in proportion.", "The states at the Fermi level are averaged over about 0.1 eV.", "A label such as As1 counts that element's sites, in the structure's order.", "The formation energy is relative to fcc Au, rhombohedral Sb and black As (not its usual form)."], "values": {"formation_energy_eV_per_atom": 0.089, "energy_above_hull_meV_per_atom": 126, "cohesive_energy_eV_per_atom": 2.84, "band_gap_eV": 0.0, "states_at_fermi_level_per_eV_per_atom": 0.4, "unenhanced_sommerfeld_coefficient_mJ_per_K2_per_mol_of_atoms": 0.95, "density_g_per_cm3": 9.04, "volume_Å3_per_atom": 21.51, "magnetic_order": "none", "formation_energy_with_spin_orbit_eV_per_atom": 0.086, "band_gap_with_spin_orbit_eV": 0.0, "states_at_fermi_level_with_spin_orbit_per_eV_per_atom": 0.4, "dimensions_of_bonding": 3, "is_polar": true, "nearest_neighbours_Å": {"Au–As": 2.71, "As–As": 2.74, "Au–Sb": 2.82}, "neighbours": {"Au": "3 As at 2.71 Å and 3 Sb at 2.82 Å", "Sb": "3 Au at 2.82 Å and 3 As at 2.86 Å", "As1": "3 As at 2.74 Å and 3 Sb at 2.86 Å", "As2": "3 Au at 2.71 Å and 3 As at 2.74 Å"}, "shortest_distances_of_other_pairs_Å": {"Au–Au": 3.89, "Sb–Sb": 3.89}, "lowest_mixture_of_other_formulas": [{"formula": "AuSb2", "space_group": "Pa-3", "share_of_atoms": 0.375, "formation_energy_eV_per_atom": -0.059, "structure_is_from": "the Materials Project"}, {"formula": "Au2As3", "space_group": "C2/m", "share_of_atoms": 0.312, "formation_energy_eV_per_atom": -0.048, "structure_is_by_analogy": true}, {"formula": "As", "share_of_atoms": 0.312}], "energy_above_that_mixture_meV_per_atom": 126}, "structure": {"cell": {"a": 3.895, "c": 19.647}, "sites": [["Au", "3a", 0, 0, 0], ["Sb", "3a", 0, 0, 0.2469], ["As", "3a", 0, 0, 0.49], ["As", "3a", 0, 0, 0.7438]], "relaxed_in": "r²SCAN", "before_relaxation": {"source": "a calculated one from the Alexandria database", "space_group": "R3m", "cell": {"a": 3.858, "c": 20.584}, "sites": [["Au", "3a", 0, 0, 0], ["Sb", "3a", 0, 0, 0.2461], ["As", "3a", 0, 0, 0.4889], ["As", "3a", 0, 0, 0.7458]]}}, "notes_on_the_results": {"notes": ["Through its 3 As, Au shares corners with 6 Au (Au–As–Au 92°). Through its 3 As, Sb shares corners with 6 Sb (Sb–As–Sb 86°).", "Another structure of this formula, one from Alexandria in space group C2/m, lies 91 meV per atom below the crystal. That structure has a formation energy of −0.003 eV per atom and 22.5 Å³ per atom, and is listed with 4 atoms in its primitive cell. On its own mesh of k-points, that structure's gap is zero in r²SCAN.", "No lower state came from starting with parallel or opposed spins."]}, "run_times": {"relaxation_and_ground_state": ["The learned potential PET-MAD, first guess at the structure, which DFT may not use (4 atoms): 12 s on 4 vCPUs (Intel Xeon).", "r²SCAN single point, 7 runs: from 9 s (4 atoms, 392 k-points, light settings) to 62 s (8 atoms, 196 k-points, spin-polarised, light settings) on 4 vCPUs (Intel Xeon), summing to 3.1 min.", "r²SCAN relaxation (4 atoms, 500 k-points, 4 steps): 19 s on 4 vCPUs (Intel Xeon).", "r²SCAN relaxation (4 atoms, 2,916 k-points, 5 steps): 24 s on 16 vCPUs (Intel Xeon).", "r²SCAN single point with band energies (4 atoms, 500 k-points, bands at 266 k-points): 33 s on 4 vCPUs (Intel Xeon).", "r²SCAN single point with density of states (4 atoms, 1,728 k-points): 42 s on 4 vCPUs (Intel Xeon).", "r²SCAN+SOC single point with density of states (4 atoms, 1,728 k-points): 29 s on 16 vCPUs (Intel Xeon).", "Together these used 34 vCPU-minutes."]}}